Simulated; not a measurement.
{"formula": "Ba3Mg4Ga4", "space_group": "Immm", "property": "electric field gradients and quadrupole couplings", "method": {"name": "r²SCAN", "program": "dft", "known_error": "These runs use the DFT code's usual PAW data, as the ground state did."}, "notes": ["The gradients are for atoms at rest. Vzz is the tensor's principal value of largest size. A coupling is the size of eQVzz/h, for the isotope's tabulated quadrupole moment Q (Stone, IAEA, INDC(NDS)-0833, 2021). A site's number counts its element's sites in the structure's order."], "caution": "Some of these results are doubtful; see the notes after them.", "values": {"sites": {"Ba1": {"Vzz_1e21_V_per_m2": 8.99, "asymmetry": 0.02, "isotope": "137Ba", "quadrupole_coupling_size_MHz": 51.3, "highest_NQR_line_MHz": 25.7}, "Ba2": {"Vzz_1e21_V_per_m2": 3.74, "asymmetry": 0.54, "isotope": "137Ba", "quadrupole_coupling_size_MHz": 21.3, "highest_NQR_line_MHz": 11.2}, "Mg1": {"Vzz_1e21_V_per_m2": 0.28, "asymmetry": 0.04, "isotope": "25Mg", "quadrupole_coupling_size_MHz": 1.37, "highest_NQR_line_MHz": 0.41}, "Mg2": {"Vzz_1e21_V_per_m2": 2.57, "asymmetry": 0.2, "isotope": "25Mg", "quadrupole_coupling_size_MHz": 12.4, "highest_NQR_line_MHz": 3.69}, "Ga1": {"Vzz_1e21_V_per_m2": 8.47, "asymmetry": 0.39, "Vzz_axis": "along b", "isotope": "69Ga", "quadrupole_coupling_size_MHz": 35.0, "highest_NQR_line_MHz": 18.0}, "Ga2": {"Vzz_1e21_V_per_m2": 0.84, "asymmetry": 0.07, "Vzz_axis": "along c (towards a neighbouring Mg)", "isotope": "69Ga", "quadrupole_coupling_size_MHz": 3.46, "highest_NQR_line_MHz": 1.73}}}, "structure": {"cell": {"a": 4.813, "b": 4.806, "c": 28.157}, "sites": [["Ba", "2a", 0, 0, 0], ["Ba", "4j", 0.5, 0, 0.1498], ["Mg", "4i", 0, 0, 0.25], ["Mg", "4j", 0.5, 0, 0.4017], ["Ga", "4i", 0, 0, 0.4549], ["Ga", "4j", 0.5, 0, 0.3037]], "relaxed_in": "r²SCAN", "starting_structure": "a calculated one from the Alexandria database"}, "ground_state": {"method": "r²SCAN", "program": "dft", "energy_above_hull_meV_per_atom": 59, "magnetic_order": "ferromagnetic"}, "notes_on_the_results": {"notes": ["At Ga2, a coarser mesh of k-points changes the gradient by 21%.", "At Ba1, Ba2, Mg1 and Mg2, a coarser mesh of k-points may change the gradient by up to a quarter, or by 0.04 × 10²¹ V/m² where it is small.", "The gradients are those of the magnetic state, whose order, uneven filling of the orbitals or slight distortion can give a site a gradient or an asymmetry that the structure's symmetry forbids. Where it makes a site's atoms differ, the largest is given. Vzz runs from +7.15 to +8.47 at Ga1, from +8.38 to +8.99 at Ba1 and from +2.29 to +2.57 at Mg2. An NQR line leaves out the hyperfine field of that order, which would split it.", "The remaining notes are on the crystal's structure and ground state.", "DFT often gives a metal weak moments that the real one lacks, so this one's may not be real.", "In its magnetic order, a distortion shifts atoms by up to 0.02 Å, which is averaged out in the structure that is given."]}, "run_times": {"this_property": ["r²SCAN single point with electric field gradients (22 atoms, 360 k-points, spin-polarised): 4.5 min on 16 vCPUs (Intel Xeon).", "r²SCAN single point with electric field gradients on a coarser k-mesh as a check (22 atoms, 160 k-points, spin-polarised): 4.5 min on 16 vCPUs (Intel Xeon).", "Together these used 2.4 vCPU-hours."]}}